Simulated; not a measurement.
{"formula": "Sr2CoReO6", "space_group": "R-3", "property": "magnetic moments under pressure", "method": {"name": "r²SCAN+U (U = 2.3 eV on Co), from cells of slightly less and more volume with the shape and atoms relaxed, at 0 K", "program": "dft", "known_error": "In our tests of r²SCAN on three strongly magnetic metals, the net moment's fall with pressure was within 12% of the measured one in two of them, but three times too small in YFe₂, and in 29 crystals whose d ln m/d ln V was 1 or more, another meta-GGA found no magnetic order in half, and typically differed by a factor of two in the rest."}, "notes": ["The values leave out spin–orbit coupling.", "The remaining notes are on the crystal's structure and ground state.", "The magnetic orders were compared without spin–orbit coupling, which is strong on Re, and can change which is lowest.", "r²SCAN+U can choose the wrong magnetic order, or give one to a crystal that really has none.", "With a U, an order of the d orbitals can distort a crystal far more than it really does."], "caution": "Some of these results are doubtful; see the notes after them.", "values": {"log_moment_slope_with_log_volume": null, "hydrostatic_bulk_modulus_GPa": null}, "structure": {"cell": {"a": 5.625, "c": 13.525}, "sites": [["Sr", "6c", 0, 0, 0.2504], ["Co", "3a", 0, 0, 0], ["Re", "3b", 0, 0, 0.5], ["O", "18f", 0.0135, 0.4615, 0.2465]], "relaxed_in": "r²SCAN+U (U = 2.3 eV on Co)", "starting_structure": "a measured one from the Crystallography Open Database"}, "ground_state": {"method": "r²SCAN+U", "program": "dft", "energy_above_hull_meV_per_atom": 0, "magnetic_order": "ferrimagnetic"}, "notes_on_the_results": {"notes": ["Under pressure the cell's shape doesn't follow smoothly, so the numbers that follow may be far off, and don't count as results. With 2% less and more volume (steps of 0.02 in ln V), and the shape and atoms relaxed, in the same magnetic order, the pressure changes by +3.16 and −2.88 GPa, which is a bulk modulus of 151 GPa. Each 1% of volume changes a by 0.32% and c by 0.36%. The integral of the spin density's size, which is 0.37 μB per atom, changes by −0.31% when squeezed and by +0.29% when stretched, so d ln m/d ln V is 0.15. The net moment doesn't change.", "Its elastic constants didn't settle whether the structure is mechanically stable, and these results are for it with its symmetry kept.", "The remaining notes are on the crystal's structure and ground state.", "The crystal's relaxation began in space group I4/m with 10 atoms in the primitive cell, and didn't keep that symmetry.", "The lowest calculated mixture of competing phases rests on the fitted energy of Co, with which that metal's compounds are usually off by 0.1 eV for each of its atoms, and seldom by over 0.3. Alloys and other metal-rich compounds of Co are left out in r²SCAN+U, and one of them might lower the mixture.", "The crystal comes out as a metal with its U, which suits insulators: a U favours moments, and an order of charges or orbitals that would open a gap can be missed.", "Spin–orbit coupling takes the ground state's density of states at the Fermi level from 0.11 to 0.15 per eV per atom."]}, "run_times": {"this_property": ["r²SCAN+U relaxation in a fixed cell, 11 runs (10 atoms, 9×9×9 k-mesh, spin-polarised): from 44 s (1 step) to 4.6 min (8 steps) on 16 vCPUs (AMD EPYC), summing to 31 min."]}}